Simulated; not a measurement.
{"formula": "ZrFe2Pd8", "space_group": "C2/m", "property": "orbital make-up of the electronic states", "method": {"name": "r²SCAN, with Löwdin's projections of the states", "program": "our DFT code", "known_error": "In our tests on 61 crystals, our DFT code and VASP agreed within 0.05 eV on a centre and 1 point on a share nine times in ten, but another choice of orbitals often changes a share by 10 to 60% of itself, and typically moves a centre by 0.1 eV, or by 0.3 for an early metal's d and 0.7 for a metal's p."}, "notes": ["Our DFT code projects the states on free atoms' orbitals, made orthogonal by Löwdin's method, and our own script averages over energy, so counts and shares are approximate.", "A shell's centre is the mean energy of the middle 80% of its filled states, over all its element's atoms, and its marks are the means around their 10% and 90% points. Its count includes its share of the bonds, so a formally empty shell has one too.", "Energies are from the Fermi level, and states are counted down to −12 eV, or −17 for Zr 4d. A shell may have gaps between its marks, so its centre is a mean and needn't be a level. Weight in a distant band can pull a mark far out, and the centre too.", "Densities of states are of both spins, and are converged to about 5%, except beside narrow peaks and in dips. Those at the Fermi level are averaged over about 0.1 eV, so beside a steep edge they take in its tail.", "The rest of the states lies in shells that aren't named, such as most elements' outer s, or in no orbital, as between the atoms. Most metals' empty p shells aren't projected on, so their neighbours' counts and shares take in part of that weight.", "The remaining notes are on the crystal's structure and ground state.", "r²SCAN puts the magnetic metals Cr, Fe and Co too low in energy beside many of their compounds, so one that has been made can seem unstable, most of all where that element is among its competing phases.", "r²SCAN can give a metal moments that are too large, or that the real one lacks, and can choose the wrong order."], "structure": {"cell": {"a": 13.881, "b": 3.988, "c": 6.28, "beta": 108.01}, "sites": [["Zr", "2a", 0, 0, 0], ["Fe", "4i", 0.2778, 0, 0.349], ["Pd", "4i", 0.1044, 0, 0.463], ["Pd", "4i", 0.1822, 0, 0.9211], ["Pd", "4i", 0.3544, 0, 0.7976], ["Pd", "4i", 0.456, 0, 0.2734]], "relaxed_in": "r²SCAN", "starting_structure": "a calculated one from the Alexandria database"}, "values": {"filled_shells": {"Zr 4d": {"electrons_per_atom": 2.8, "centre_eV": -3.14, "lower_mark_eV": -5.2, "upper_mark_eV": -0.6}, "Fe 3d": {"electrons_per_atom": 6.4, "centre_eV": -3.88, "lower_mark_eV": -5.5, "upper_mark_eV": -1.1}, "Pd 4d": {"electrons_per_atom": 9.3, "centre_eV": -3.07, "lower_mark_eV": -5.0, "upper_mark_eV": -1.2}}, "states_at_the_fermi_level_per_eV_per_atom": 0.55, "mean_states_per_eV_per_atom_in_ranges_from_the_fermi_level": {"−1.5 to 0 eV": 0.91, "−0.3 to 0 eV": 0.53, "0 to 0.3 eV": 0.53, "0 to 1.5 eV": 0.74}, "shares_at_the_fermi_level_percent": {"Pd 4d": 36, "Fe 3d": 26, "Zr 4d": 10, "the rest": 28}, "states_at_the_fermi_level_per_eV_per_atom_of_its_element": {"Zr 4d": 0.61, "Fe 3d": 0.79, "Pd 4d": 0.27}}, "ground_state": {"method": "r²SCAN", "program": "our DFT code", "energy_above_hull_meV_per_atom": 44, "magnetic_order": "ferromagnetic"}, "notes_on_the_results": {"notes": ["Within 1.5 eV of the Fermi level the density of states, per eV and atom and averaged over about 0.1 eV, is highest (1.56) at −1.45 eV. Within 1.5 eV of the Fermi level it is lowest (0.47) at the upper end of that range."]}, "run_times": {"this_property": ["Our DFT code, r²SCAN single point with density of states (11 atoms, 486 k-points, 3,179-point k-mesh for the density of states, spin-polarised): 2.2 min on 16 vCPUs (AMD EPYC)."]}}